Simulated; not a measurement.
{"formula": "YZrCu2Ga2", "space_group": "P-6m2", "property": "magnetic moments under pressure", "method": {"name": "r²SCAN, from cells of slightly less and more volume with the shape and atoms relaxed, at 0 K", "program": "dft", "known_error": "In our tests of r²SCAN on three strongly magnetic metals, the net moment's fall with pressure was within 12% of the measured one in two of them, but three times too small in YFe₂, and in 29 crystals whose d ln m/d ln V was 1 or more, another meta-GGA found no magnetic order in half, and typically differed by a factor of two in the rest."}, "caution": "The crystal's structure or ground state is in some doubt; see the notes after the results.", "values": {"log_moment_slope_with_log_volume": 0.25, "hydrostatic_bulk_modulus_GPa": 102}, "structure": {"cell": {"a": 4.246, "c": 6.876}, "sites": [["Y", "1a", 0, 0, 0], ["Zr", "1b", 0, 0, 0.5], ["Cu", "2h", "1/3", "2/3", 0.2972], ["Ga", "2i", "2/3", "1/3", 0.2746]], "relaxed_in": "r²SCAN", "starting_structure": "a calculated one from the Open Quantum Materials Database"}, "ground_state": {"method": "r²SCAN", "program": "dft", "energy_above_hull_meV_per_atom": 0, "magnetic_order": "ferromagnetic"}, "notes_on_the_results": {"notes": ["With 2% less and more volume (steps of 0.02 in ln V), and the shape and atoms relaxed, in the same magnetic order, the pressure changes by +2.12 and −1.95 GPa, which is a bulk modulus of 102 GPa. Each 1% of volume changes a by 0.25% and c by 0.50%.", "The integral of the spin density's size, which is 0.13 μB per atom, changes by −0.50% when squeezed and by +0.51% when stretched, so d ln m/d ln V is 0.25. The net moment changes by −0.004 and +0.005 μB per formula unit.", "The remaining notes are on the crystal's structure and ground state.", "DFT often gives a metal weak moments that the real one lacks, so this one's may not be real."]}, "run_times": {"this_property": ["r²SCAN relaxation in a fixed cell, 5 runs (6 atoms, 1,008 k-points, spin-polarised): from 12 s (1 step) to 25 s (4 steps) on 16 vCPUs (AMD EPYC), summing to 98 s."]}}